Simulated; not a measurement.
{"formula": "Pd8In2As", "space_group": "Immm", "property": "Bader charges", "method": {"name": "r²SCAN, with Bader's analysis of the density", "program": "our DFT code", "known_error": "In our tests on over 100 crystals, our DFT code's and VASP's mean charges of an element differed by 0.01 e in the median, and by about 0.3 e at most, in perchlorates, where our DFT code's match a calculation with all the electrons."}, "notes": ["Sites are numbered by element in the order of the structure's list, and are given only where an element's atoms differ by 0.05 e or more.", "A Bader charge is not an oxidation state: in a salt it's usually smaller, and in an alloy it also counts how the atoms share the space.", "Our own script averages the atoms' charges, and gives any maximum of the density on a bond between two like atoms of a non-metal or metalloid to those atoms.", "Electrons between the atoms, as in an electride, count as an atom's unless the density has a maximum there."], "structure": {"cell": {"a": 4.551, "b": 5.748, "c": 13.666}, "sites": [["Pd", "4g", 0, 0.2478, 0], ["Pd", "4i", 0, 0, 0.1847], ["Pd", "8l", 0, 0.242, 0.3627], ["In", "4j", 0.5, 0, 0.3165], ["As", "2b", 0, 0.5, 0.5]], "relaxed_in": "r²SCAN", "starting_structure": "a calculated one from the Alexandria database"}, "values": {"mean_charges_e": {"Pd": -0.23, "In": 0.81, "As": 0.22}, "charges_of_unlike_sites_e": {"Pd1": -0.15, "Pd2": -0.26, "Pd3": -0.25}, "mean_basin_volumes_Å3": {"Pd": 16.9, "In": 14.9, "As": 14.0}}, "ground_state": {"method": "r²SCAN", "program": "our DFT code", "energy_above_hull_meV_per_atom": 70, "magnetic_order": "none"}, "notes_on_the_results": {"notes": ["The remaining notes are on the crystal's structure and ground state.", "Another structure of this formula, one built by analogy with a form of Pt₈In₂As, in space group P4/mmm, lies 64 meV per atom below the crystal."]}, "run_times": {"this_property": ["Our DFT code, r²SCAN single point with Bader charges (11 atoms, 480 k-points): 2.1 min on 4 vCPUs (Intel Xeon)."]}}